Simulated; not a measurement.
{"formula": "Sr2EuPtO6", "space_group": "P2_1/c", "property": "orbital make-up of the electronic states", "method": {"name": "r²SCAN, with Löwdin's projections of the states", "program": "our DFT code", "known_error": "In our tests on 61 crystals, our DFT code and VASP agreed within 0.05 eV on a centre and 1 point on a share nine times in ten, but another choice of orbitals often changes a share by 10 to 60% of itself, and typically moves a centre by 0.1 eV, or by 0.3 for an early metal's d and 0.7 for a metal's p."}, "notes": ["Our DFT code projects the states on free atoms' orbitals, made orthogonal by Löwdin's method, and our own script averages over energy, so counts and shares are approximate.", "A shell's centre is the mean energy of the middle 80% of its filled states, over all its element's atoms, and its marks are the means around their 10% and 90% points. Its count includes its share of the bonds, so a formally empty shell has one too.", "What a shell has below the lowest energy that is counted, as in the 2s bands of N, O and F, is left out, so its count can be short.", "Energies are from the Fermi level, and states are counted down to −12 eV. A shell may have gaps between its marks, so its centre is a mean and needn't be a level. Weight in a distant band can pull a mark far out, and the centre too.", "Densities of states are of both spins, and are converged to about 5%, except beside narrow peaks and in dips. Those at the Fermi level are averaged over about 0.1 eV, so beside a steep edge they take in its tail.", "The rest of the states lies in shells that aren't named, such as most elements' outer s, or in no orbital, as between the atoms. Most metals' empty p shells aren't projected on, so their neighbours' counts and shares take in part of that weight.", "The empty d shell of Sr is projected on for the shares, and not for the counts.", "The d shells of Sr and Eu are wide enough to take in part of the neighbours' states, so their weight in the filled states and at the Fermi level can be too high.", "These states are calculated without spin–orbit coupling, which would split Eu 4f and Pt 5d.", "The remaining notes are on the crystal's structure and ground state.", "r²SCAN can make the volume of a compound of divalent Eu 5% too small. It also binds trivalent Eu too weakly, by about 0.6 eV for each Eu atom beyond its usual error, in our test against measurement.", "The magnetic orders were compared without spin–orbit coupling, which is strong on Pt, and can change which is lowest.", "r²SCAN can give a metal moments that are too large, or that the real one lacks, and can choose the wrong order."], "caution": "The crystal's structure or ground state is in some doubt; see the notes after the results.", "structure": {"cell": {"a": 5.818, "b": 5.877, "c": 10.043, "beta": 124.98}, "sites": [["Sr", "4e", 0.2612, 0.0399, 0.7513], ["Eu", "2a", 0, 0, 0], ["Pt", "2d", 0.5, 0, 0.5], ["O", "4e", 0.1855, 0.021, 0.267], ["O", "4e", 0.2724, 0.698, 0.0412], ["O", "4e", 0.3493, 0.2271, 0.0443]], "relaxed_in": "r²SCAN", "starting_structure": "a guess, made by putting other elements into another crystal's structure, and relaxing or resizing it with learned potentials"}, "values": {"filled_shells": {"Eu 5d": {"electrons_per_atom": 1.4, "centre_eV": -3.12, "lower_mark_eV": -5.9, "upper_mark_eV": -1.3}, "Eu 4f": {"electrons_per_atom": 6.2, "centre_eV": -1.12, "lower_mark_eV": -2.1, "upper_mark_eV": -0.4}, "Pt 5d": {"electrons_per_atom": 7.3, "centre_eV": -4.42, "lower_mark_eV": -6.2, "upper_mark_eV": -0.5}, "O 2p": {"electrons_per_atom": 5.0, "centre_eV": -2.71, "lower_mark_eV": -5.6, "upper_mark_eV": -0.9}}, "states_at_the_fermi_level_per_eV_per_atom": 0.5, "mean_states_per_eV_per_atom_in_ranges_from_the_fermi_level": {"−1.5 to 0 eV": 0.85, "−0.3 to 0 eV": 0.48, "0 to 0.3 eV": 0.35, "0 to 1.5 eV": 0.13}, "shares_at_the_fermi_level_percent": {"O 2p": 46, "Pt 5d": 27, "Eu 4f": 21, "Sr 4d": 2, "Eu 5d": 1, "the rest": 3}, "states_at_the_fermi_level_per_eV_per_atom_of_its_element": {"Sr 4d": 0.059, "Eu 5d": 0.033, "Eu 4f": 1.05, "Pt 5d": 1.37, "O 2p": 0.38}}, "ground_state": {"method": "r²SCAN", "program": "our DFT code", "energy_above_hull_meV_per_atom": 0, "magnetic_order": "ferrimagnetic"}, "notes_on_the_results": {"notes": ["Within 1.5 eV of the Fermi level the density of states, per eV and atom and averaged over about 0.1 eV, is highest (1.18) at −0.80 eV. It stays above half of that from −2.83 to −0.28 eV, which reaches beyond those 1.5 eV. Within 1.5 eV of the Fermi level it is lowest (0.000) at the upper end of that range.", "The remaining notes are on the crystal's structure and ground state.", "Its Eu has a moment of about 6 μB, which marks it as trivalent, or nearly so. The real trivalent ion has no moment in its ground state, since its orbital moment, which is left out here, cancels its spin. r²SCAN also puts its one empty majority-spin 4f level at or just above the Fermi level, which closes any real gap or makes it far too narrow.", "r²SCAN puts europium's filled 4f states too high, which often closes a gap, and then makes its magnetic order unreliable. In that functional the crystal's electrons nearly fill whole bands, so the real one may well be a semiconductor."]}, "run_times": {"this_property": ["Our DFT code, r²SCAN single point with density of states, 2 runs (20 atoms, 180 k-points, 1,056-point k-mesh for the density of states, spin-polarised): 6.3 to 9.5 min each on 16 vCPUs (Intel Xeon).", "Of these, the runs added for the analysis of the shells (methods run: r²SCAN) used 1.7 vCPU-hours.", "Of these, the runs added for the analysis of the Fermi level (methods run: r²SCAN) used 2.5 vCPU-hours.", "A calculation may also rest on runs that weren't added for it."]}}